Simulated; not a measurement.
{"property": "adsorption energy", "adsorbate": "SiF4", "adsorbate_name": "silicon tetrafluoride", "adsorbate_formula": "F4Si", "surface": "a free monolayer of WSe₂", "series": ["Adsorption of the compounds SiX4 on a free monolayer of WSe₂, changing the ligands", "Adsorption of SiF4 on layered materials, changing the material"], "definition": "The energy of the slab with one adsorbate, less those of the relaxed clean slab and the free adsorbate, so that a negative one means binding. It has no zero-point, thermal or spin–orbit term.", "method": "Plane-wave PAW DFT, with a dipole correction and Gaussian smearing of 0.01 eV, extrapolated to none. r²SCAN+rVV10 relaxed the slabs at a cutoff of 570 eV with a shifted 2×2 mesh. rev-vdW-DF2, RPBE-D3, HSE06-D3 and ωB97M-V are self-consistent single points on those structures, at 510 eV (570 for ωB97M-V). D3 is the dftd3 library's, with zero damping for RPBE and Becke–Johnson damping for HSE06. The free adsorbate is in a box, at Γ. The DFT code's cutoffs are the middle of a smooth edge, and its single points have its search for lower electronic states. The slab's runs have no spin, and that with the adsorbate was tested for a magnetic state.", "slab": "The sheet has the bulk crystal's lattice, and one atom is held so that it can't drift. Its cell has 32 Se and 16 W, and one adsorbate on one side, which is 0.66 per nm².", "search": "The learned potential PET-MAD with D3 and another learned potential proposed poses from 208 starts and 48 further moves. DFT took a few steps in 10 trials, and went on to relax 4. The search was for the whole molecule, and didn't look for its reactions, whose products may lie much lower. Starts were put in contact, so a barrier may lie between the gas and a structure here.", "known_errors": "Against 9 measured energies of hydrocarbons, N₂ and CO on graphite or graphene, r²SCAN+rVV10 passed our check. It missed them by 0.01 eV on average (3% of their mean), and changes between like cases by 0.02 eV (7%). The other methods' errors in the energies were 6% in rev-vdW-DF2 and 6% in RPBE-D3. None of those adsorbates had F or Si, so this case counts as unchecked. In 76 adsorptions of molecules on silicon and, less often, its oxide and nitride, mostly weak ones, the mean differences from our values corrected to CCSD(T) were 8% (0.05 eV) for r²SCAN+rVV10, 10% for rev-vdW-DF2, 12% for ωB97M-V, 15% for RPBE-D3 and 17% for HSE06-D3. In 70 random cases, two searches that were at least as thorough as this one differed by over 0.05 eV in five (by up to 1.2 eV, or about 50%), and in a sixth only one of them found a minimum with the molecule whole. So a lower structure is missed in a few per cent or more. In 25 cases, 1.3 to 2 times the area moved the energy by 0.02 eV on average (1%), and 0.19 at most. In 27 cases on nine crystalline faces, a slab half as thick again moved it by 0.01 eV on average (1%) and 0.08 at most, but on rutile TiO₂(110) the thickness moved it by up to 0.3 eV (12%).", "adsorption_energy_eV": {"r²SCAN+rVV10": -0.25, "rev-vdW-DF2": -0.19, "RPBE-D3": -0.25, "HSE06-D3": -0.34, "ωB97M-V": -0.26}, "agreement": "The 5 functionals agree on the sign. They span 0.15 eV, or 60% of r²SCAN+rVV10's value.", "in_r²SCAN+rVV10": {"geometry": {"about": "A bond here is a distance within 0.4 Å of the sum of two covalent radii, or 0.3 Å with H.", "binding": "No atom of it is within bonding distance of the surface, and it has no ordinary hydrogen bond.", "pair_that_comes_nearest_to_a_bond_ang": {"adsorbate Si to surface Se": 3.56}, "height_of_its_lowest_F_over_the_outermost_Se_ang": 3.03, "its_most_changed_bonds_free_and_adsorbed_ang": {"Si–F": [[1.559, 1.561], [1.559, 1.561], [1.559, 1.561], [1.559, 1.56]]}, "largest_move_in_the_slab_but_for_H_ang": {"Se": 0.01}, "shortest_distance_to_its_periodic_images_ang": 10.64}, "parts_of_the_energy_eV": {"straining_the_slab": 0.0, "straining_the_adsorbate": 0.0, "joining_the_two_in_those_shapes": -0.25}, "rVV10's_term_within_the_whole_eV": -0.17, "bader_charges_e": {"net_on_the_adsorbate's_atoms": -0.03}, "dipole_of_the_free_adsorbate_debye": 0.0, "shift_of_the_vacuum_level_on_adsorption_eV": 0.02, "vibrations": {"about": "Harmonic and unscaled. The slab is fixed. Modes against the surface are rough, and those under 100 cm⁻¹ aren't listed.", "free_per_cm": [1028, 1026, 1025, 790, 381, 380, 380, 260, 259], "adsorbed_per_cm": [1017, 1017, 1016, 784, 378, 378, 367, 260, 260], "change_of_zero_point_energy_on_adsorption_eV": 0.01}, "structure": {"about": "In Å, from the slab's nearest atom, with z along the outward normal.", "cell_ang": [[13.2, 0.0, 0.0], [-6.6, 11.431, 0.0], [0.0, 0.0, 20.0]], "adsorbate": ["Si 0.00 0.01 3.56", "F -0.01 0.01 5.12", "F 0.03 -1.47 3.06", "F -1.30 0.72 3.05", "F 1.26 0.77 3.05"], "nearest_atoms_of_the_slab": ["Se 0.00 0.00 0.00", "Se -3.30 0.00 0.02", "Se 1.65 2.86 0.02", "Se 1.65 -2.86 0.02", "Se -1.65 2.86 0.02", "Se 3.30 0.00 0.02", "Se -1.65 -2.86 0.02", "W -1.65 0.95 -1.65", "W 1.65 0.95 -1.65", "W 0.00 -1.91 -1.65"]}}, "orbital_levels_from_the_vacuum_eV": {"about": "A thin slab's edges differ from a thick crystal's, and may be those of either face. An empty level within 1.2 eV of the vacuum is left out.", "r²SCAN+rVV10": {"clean_slab_over_the_whole_zone": {"highest_filled": -5.35, "lowest_empty": -3.65}, "free_adsorbate": {"highest_filled": -11.15}, "clean_slab_on_the_mesh": {"highest_filled": -5.4, "lowest_empty": -3.58}, "with_the_adsorbate_on_the_mesh": {"highest_filled": -5.43, "lowest_empty": -3.6, "shares_of_those_on_the_adsorbate": [0.0, 0.0]}}, "HSE06": {"clean_slab_over_the_whole_zone": {"highest_filled": -5.48, "lowest_empty": -3.44}, "free_adsorbate": {"highest_filled": -12.4}, "clean_slab_on_the_mesh": {"highest_filled": -5.54, "lowest_empty": -3.36}, "with_the_adsorbate_on_the_mesh": {"highest_filled": -5.56, "lowest_empty": -3.38, "shares_of_those_on_the_adsorbate": [0.0, 0.0]}}}, "runs_below": "They are those on the slab with its adsorbate, and any that ran out of memory. The references' had like inputs, and are left out with their warnings. The first steps were stopped after six on purpose, which the DFT code can call a failure.", "run_times": ["relaxations with a learned potential, and not DFT (53 atoms): 15 s on one shared H100.", "search for poses with the learned potential PET-MAD-S 1.6.0 and D3 (53 atoms): 449 s on 16 vCPUs (Intel Xeon).", "r²SCAN+rVV10 first steps from several poses in the DFT code, 3 runs (53 atoms): 397 to 708 s each on 8 vCPUs (AMD EPYC).", "r²SCAN+rVV10 relaxation, 3 runs (53 atoms): 51 to 306 s each on 8 vCPUs (AMD EPYC).", "r²SCAN+rVV10 forces at displaced structures, for vibrations, in the DFT code (53 atoms): 3,555 s on 8 vCPUs (Intel Xeon).", "r²SCAN+rVV10 single point, 2 runs (53 atoms): 740 to 1,199 s each on 8 vCPUs (AMD EPYC, Intel Xeon).", "rev-vdW-DF2 and RPBE single points (53 atoms): 56 s on 8 vCPUs (AMD EPYC).", "run in the DFT code that needed more memory, 2 runs: 1,766 to 5,935 s each on 8 vCPUs (Intel Xeon).", "HSE06 single point (53 atoms): 475 s on 16 vCPUs (AMD EPYC).", "ωB97M-V single point (53 atoms): 3,689 s on 16 vCPUs (Intel Xeon)."]}